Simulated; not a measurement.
{"formula": "Ba2AgBi", "space_group": "P4/mmm", "property": "relaxed structure and formation energy", "method": {"name": "r²SCAN+rVV10", "program": "dft"}, "notes": ["A learned potential took the relaxation's first steps, and DFT finished it. No distortion of lower symmetry was looked for, except any that an order of spins or orbitals brings, so the crystal may be unstable against one.", "The values with spin–orbit coupling rest on a further run, with no atom moved. All the others leave it out.", "The hull is built from a list of measured and predicted phases of these elements, in the same method. Most of those were relaxed by a learned potential and then loosely by DFT, which in a few left the potential's cell as it was.", "In our tests the cohesive energies of 22 transition metals missed by 0.4 eV per atom on average, and a compound carries its elements' errors in proportion.", "Without spin–orbit coupling, which lowers free atoms of Tl, Pb, Bi and Po, the cohesive energy is too high.", "The states at the Fermi level are averaged over about 0.1 eV.", "The formation energy is relative to bcc Ba, fcc Ag and rhombohedral Bi."], "values": {"formation_energy_eV_per_atom": -0.712, "energy_above_hull_meV_per_atom": 125, "cohesive_energy_eV_per_atom": 3.25, "band_gap_eV": 0.0, "states_at_fermi_level_per_eV_per_atom": 0.32, "unenhanced_sommerfeld_coefficient_mJ_per_K2_per_mol_of_atoms": 0.75, "density_g_per_cm3": 6.73, "volume_Å3_per_atom": 36.5, "magnetic_order": "none", "formation_energy_with_spin_orbit_eV_per_atom": -0.714, "band_gap_with_spin_orbit_eV": 0.0, "states_at_fermi_level_with_spin_orbit_per_eV_per_atom": 0.34, "dimensions_of_bonding": 3, "is_polar": false, "nearest_neighbours_Å": {"Ba–Ag": 3.62, "Ba–Bi": 3.62}, "neighbours": {"Ba": "4 Ag at 3.62 Å, 4 Bi at 3.62 Å and 4 Ba at 4.11 Å", "Ag": "8 Ba at 3.62 Å", "Bi": "8 Ba at 3.62 Å"}, "lowest_mixture_of_other_formulas": [{"formula": "Ba5Bi3", "space_group": "P6_3/mcm", "share_of_atoms": 0.667, "formation_energy_eV_per_atom": -1.155, "structure_is_from": "the Materials Project"}, {"formula": "BaAg2", "space_group": "Imma", "share_of_atoms": 0.167, "formation_energy_eV_per_atom": -0.259, "structure_is_from": "the Materials Project"}, {"formula": "BaAg5", "space_group": "P6/mmm", "share_of_atoms": 0.167, "formation_energy_eV_per_atom": -0.147, "structure_is_from": "the Materials Project"}], "energy_above_that_mixture_meV_per_atom": 125}, "structure": {"cell": {"a": 5.806, "c": 4.33}, "sites": [["Ba", "2e", 0, 0.5, 0.5], ["Ag", "1a", 0, 0, 0], ["Bi", "1c", 0.5, 0.5, 0]], "relaxed_in": "r²SCAN+rVV10", "before_relaxation": {"source": "a calculated one from the Alexandria database", "space_group": "P4/mmm", "cell": {"a": 5.928, "c": 4.369}, "sites": [["Ba", "2e", 0, 0.5, 0.5], ["Ag", "1a", 0, 0, 0], ["Bi", "1c", 0.5, 0.5, 0]]}}, "notes_on_the_results": {"notes": ["Another structure of this formula, one from the Materials Project in space group Fm-3m, lies 77 meV per atom below the crystal. That structure has a formation energy of −0.789 eV per atom and 36.8 Å³ per atom, and is listed with 4 atoms in its primitive cell. On its own mesh of k-points, that structure's gap is 0.5 eV in r²SCAN+rVV10 (a full calculation, which looks between those k-points, may find it up to 1 eV narrower, or closed).", "No lower state came from starting with parallel or opposed spins."], "on_the_method": {"known_error": "On compounds with a large volume per atom in our tests, it missed measured formation enthalpies by 0.06 eV per atom and volumes by 1.7% on average. Its competing phases and elements may have used any of our builds. Put on one zero, their energies agreed within 0.13 meV per atom in nine of ten, but about one magnetic run in fifty ended in another state."}}, "run_times": {"relaxation_and_ground_state": ["The learned potential PET-MAD, first guess at the structure, which DFT may not use (4 atoms): 12 s on 4 vCPUs (AMD EPYC).", "r²SCAN+rVV10 single point, 10 runs: from 8 s (4 atoms, 250 k-points, light settings) to 31 s (8 atoms, 128 k-points, spin-polarised, light settings) on 4 vCPUs (Intel Xeon), summing to 2.6 min.", "r²SCAN+rVV10 relaxation (4 atoms, 250 k-points, 5 steps): 20 s on 4 vCPUs (Intel Xeon).", "r²SCAN+rVV10 relaxation (4 atoms, 1,408 k-points, 5 steps): 13 s on 16 vCPUs (Intel Xeon).", "r²SCAN+rVV10 single point with band energies (4 atoms, 300 k-points, bands at 163 k-points): 11 s on 4 vCPUs (Intel Xeon).", "r²SCAN+rVV10 single point with density of states (4 atoms, 1,024 k-points): 21 s on 4 vCPUs (Intel Xeon).", "r²SCAN+rVV10+SOC single point with density of states (4 atoms, 1,024 k-points): 16 s on 16 vCPUs (Intel Xeon).", "Together these used 22 vCPU-minutes."]}}